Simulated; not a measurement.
{"formula": "YCuSn", "space_group": "P6_3mc", "property": "Bader charges", "method": {"name": "r²SCAN, with Bader's analysis of the density", "program": "our DFT code", "known_error": "In our tests on over 100 crystals, our DFT code's and VASP's mean charges of an element differed by 0.01 e in the median, and by about 0.3 e at most, in perchlorates, where our DFT code's match a calculation with all the electrons."}, "notes": ["A Bader charge is not an oxidation state: in a salt it's usually smaller, and in an alloy it also counts how the atoms share the space.", "Our own script averages the atoms' charges, and gives any maximum of the density on a bond between two like atoms of a non-metal or metalloid to those atoms.", "Electrons between the atoms, as in an electride, count as an atom's unless the density has a maximum there.", "The values leave out spin–orbit coupling."], "caution": "The crystal's structure or ground state is in some doubt; see the notes after the results.", "structure": {"cell": {"a": 4.512, "c": 7.319}, "sites": [["Y", "2a", 0, 0, 0], ["Cu", "2b", "1/3", "2/3", 0.1771], ["Sn", "2b", "1/3", "2/3", 0.7697]], "relaxed_in": "r²SCAN", "starting_structure": "a calculated one from the Materials Project"}, "values": {"mean_charges_e": {"Y": 1.63, "Cu": -0.64, "Sn": -0.99}, "mean_basin_volumes_Å3": {"Y": 16.2, "Cu": 18.8, "Sn": 29.6}}, "ground_state": {"method": "r²SCAN", "program": "our DFT code", "energy_above_hull_meV_per_atom": 8, "magnetic_order": "none"}, "notes_on_the_results": {"notes": ["The remaining notes are on the crystal's structure and ground state.", "The crystal lies 8 meV per atom above another structure of this formula, one from our own calculations in space group F-43m."]}, "run_times": {"this_property": ["Our DFT code, r²SCAN single point with Bader charges (6 atoms, 847 k-points): 20 s on 4 vCPUs (AMD EPYC)."]}}